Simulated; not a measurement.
{"formula": "Mg2CdO3", "space_group": "P-3m1", "property": "point defect", "of": {"defect": "interstitial Mg"}, "method": {"name": "r²SCAN supercell at one k-point, searched from several starting structures in PBEsol, corrected for its size, and set against HSE06's band edges", "program": "VASP 6.6.1, with our DFT code for the band edges and the permittivity, and pydefect 0.10.1 for the correction"}, "notes": ["Charges from +2 to 0 were calculated, in a supercell of 72 atoms whose images lie 9.9 Å apart. There, at one mean-value k-point, away from Γ, VASP relaxed seven defect structures with PBEsol, and then, with r²SCAN, the best at each charge that the defect held. A relaxation stops, often at its first step in the second functional, once it is predicted to gain under 4 meV more in the first or 8 meV in the second, and that gain is counted. One that runs out of steps may have up to 50 meV left. The size correction (after Kumagai and Oba) uses a static permittivity of 12.3 to 13.3 by axis.", "Only its likeliest places were calculated, so a lower one may have been missed. Only the nearest neighbours are listed, so longer bonds may be left out. HSE06 often makes so wide a gap too narrow, by a few tenths of an eV or, in the widest, by over 2 eV, so levels may lie further from one edge or both than is given, and one just inside the true gap may be missed. The edges' error also passes into the formation energies of charged states, and of those with a shallow or localised carrier.", "The remaining notes are on the crystal's structure and ground state.", "The gap in r²SCAN is typically 20 to 30% too narrow, by our tests."], "caution": "Some of these results are doubtful; see the notes after them.", "structure": {"cell": {"a": 3.08, "c": 7.702}, "sites": [["Mg", "2d", "1/3", "2/3", 0.344], ["Cd", "1a", 0, 0, 0], ["O", "1b", 0, 0, 0.5], ["O", "2d", "1/3", "2/3", 0.8055]], "relaxed_in": "r²SCAN", "starting_structure": "a calculated one from the Open Quantum Materials Database"}, "values": {"host_band_gap_eV": 3.65, "stable_charges": [2, 1, 0], "further_charges_may_be_stable": true, "transition_levels": [{"charges": "+2/+1", "above_valence_band_eV": 2.8, "below_conduction_band_eV": 0.85}, {"charges": "+1/0", "above_valence_band_eV": 3.22, "below_conduction_band_eV": 0.43}], "formation_energy_with_fermi_level_at_valence_band_top_eV": {"+2": 1.42, "+1": 4.22, "0": 7.43}, "formation_energy_with_fermi_level_in_mid_gap_eV": 5.07, "growth_for_these_energies": {"favours_the_defect": "most", "chemical_potentials_from_elements_at_0_K_eV": {"Mg": -3.43}, "in_equilibrium_with": ["the phases into which the crystal would decompose, in its place", "elemental Cd", "solid CdO from the Materials Project", "solid MgO from the Materials Project"]}, "opposite_growth": {"chemical_potentials_from_elements_at_0_K_eV": {"Mg": -4.85}, "in_equilibrium_with": ["the phases into which the crystal would decompose, in its place", "O₂ gas at 1000 K and 1 bar", "solid MgO from the Materials Project"], "adds_to_formation_energy_eV": 1.41}, "unpaired_electrons": {"+2": 0, "+1": 1, "0": 0}, "capture_of_a_carrier": {"charge_before": 1, "captures": "hole", "zero_phonon_line_eV": 2.8, "relaxation_energy_eV": 0.68, "mean_phonon_energy_meV": null, "huang_rhys_factor": null, "classical_barrier_to_nonradiative_capture_eV": null, "emission_peak_if_radiative_eV": 2.12, "emission_width_at_300_K_eV": 0.57}}, "ground_state": {"method": "r²SCAN", "program": "our DFT code", "energy_above_hull_meV_per_atom": 53, "magnetic_order": "none"}, "notes_on_the_results": {"notes": ["Aligned by the mean electrostatic potential, HSE06's valence-band top lies 0.80 eV below r²SCAN's, and its conduction-band bottom 0.13 eV above r²SCAN's, whose gap is 2.72 eV with the supercell's settings. Unless it is said below, a deep level stays put while those edges move, so its depth changes by that edge's shift.", "At a charge of +2, it has 4 O at 1.90 to 1.94 Å. At a charge of +1, with one unpaired electron, it has 4 O at 1.86 to 2.02 Å. At a charge of 0, it has 4 O at 1.87 to 2.13 Å.", "These energies put the crystal 53 meV per atom above its competing phases of other formulas, so it is taken as level with them, which narrows the chemical potentials' range or fixes them. From its element at 0 K, whatever else that would form, it costs 3.43 eV less.", "At a charge of +1 the defect can capture a hole from the valence-band top, which frees 2.80 eV. The atoms then rearrange, by 22.2 amu^½ Å in mass-weighted distance, and give 0.68 eV to phonons, so the emission peaks at 2.12 eV. Of that relaxation, 0.43 eV is the correction for the cell's size, mostly for the ions' polarisation beyond it. The motion and its forces are only those within the cell. An atom moves by 1.5 Å or more, so that distance is too long if a like site lies nearer. By the forces that set off that motion, the phonons' mean energy is 78 meV, and so the Huang–Rhys factor is 8.7. That makes the band 0.54 eV wide at half its height in the cold, and 0.57 eV at 300 K. The two states' parabolas cross 1.6 eV up, which is the classical barrier to capture without light. Any error in HSE06's gap passes into these energies. One pair of parabolas doesn't describe so long a move, so the phonons' energy, the Huang–Rhys factor and the barrier can't be trusted. The hole is taken from its band's edge, though by this method it first traps itself in this crystal, by 0.39 eV, which would lower the zero-phonon line by as much. In our tests in GaN, this method's emission peaks were 0.15 to 0.9 eV too low.", "No run was made at a negative charge, since the search stops where PBEsol shows no level of the defect's own for more electrons, so such a state isn't ruled out.", "O₂ is taken as no richer than at 1000 K and 1 bar, and all else is at 0 K. No growth is in equilibrium with so unstable a crystal. Its own atoms' chemical potentials are on average 0.05 eV higher than those that are used, and one element's may be many times that, which would shift the formation energies, but not the levels."], "on_the_method": {"known_error": "This sort of defect wasn't checked systematically, but donors' levels deeper than 0.1 eV were 0.4 eV from measured ones on average, and anion vacancies' 0.6 eV; formation energies were 0.5 eV off for Schottky and Frenkel pairs, nearly all in halides, and a like calculation of neutral oxygen vacancies was 0.8 eV off."}}, "run_times": {"this_property": ["Our DFT code, r²SCAN single point (6 atoms, 144 k-points): 4 s on 4 vCPUs (Intel Xeon 6975P-C).", "Our DFT code, HSE06 single point with band energies (6 atoms, 144 k-points, bands at 3 k-points): 22 s on 16 vCPUs (Intel Xeon).", "Our DFT code, r²SCAN single point with band energies (6 atoms, 400 k-points, bands at 4 k-points): 8 s on 4 vCPUs (Intel Xeon).", "Our DFT code, r²SCAN DFPT Γ-point phonons, permittivity and Born charges with their ground state (6 atoms, 243 k-points, further k-points of its own for the field's response): 14 s on 16 vCPUs (AMD EPYC).", "pydefect, finite-size charge corrections, 9 runs: 2 to 3 s each on 4 vCPUs, summing to 19 s.", "Its runs, timed or not, include those on the perfect crystal, and any on an element, but not those behind its hull of competing phases."]}}